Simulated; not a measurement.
{"formula": "CuScOSe", "space_group": "P4/nmm", "property": "electric field gradients and quadrupole couplings", "method": {"name": "r²SCAN", "program": "dft", "known_error": "In our tests on 74 crystals, 83 quadrupole couplings of various elements lay typically 10% from the measured ones, and within 25% four times in five, though small ones can be far off."}, "notes": ["The gradients are for atoms at rest. Vzz is the tensor's principal value of largest size. A coupling is the size of eQVzz/h, for the isotope's tabulated quadrupole moment Q (Stone, IAEA, INDC(NDS)-0833, 2021).", "The remaining notes are on the crystal's structure and ground state.", "r²SCAN puts Cu's and Ag's filled d levels too high, so such a compound's gap is typically 0.6 to 1.1 eV too narrow, and can close."], "structure": {"origin_choice": 2, "cell": {"a": 3.68, "c": 8.712}, "sites": [["Cu", "2a", 0.75, 0.25, 0], ["Sc", "2c", 0.25, 0.25, 0.3852], ["O", "2b", 0.75, 0.25, 0.5], ["Se", "2c", 0.25, 0.25, 0.8054]], "relaxed_in": "r²SCAN", "starting_structure": "a calculated one from the Open Quantum Materials Database"}, "values": {"sites": {"Cu": {"Vzz_1e21_V_per_m2": -0.75, "asymmetry": 0.0, "Vzz_axis": "along c", "isotope": "63Cu", "quadrupole_coupling_size_MHz": 3.97, "highest_NQR_line_MHz": 1.98}, "Sc": {"Vzz_1e21_V_per_m2": 4.35, "asymmetry": 0.0, "isotope": "45Sc", "quadrupole_coupling_size_MHz": 23.1, "highest_NQR_line_MHz": 4.96}, "O": {"Vzz_1e21_V_per_m2": 0.47, "asymmetry": 0.0, "isotope": "17O", "quadrupole_coupling_size_MHz": 0.288, "highest_NQR_line_MHz": 0.086}, "Se": {"Vzz_1e21_V_per_m2": 7.78, "asymmetry": 0.0}}}, "ground_state": {"method": "r²SCAN", "program": "dft", "energy_above_hull_meV_per_atom": 61, "magnetic_order": "none"}, "notes_on_the_results": {"notes": ["By Löwdin's projections, Cu's d orbitals hold 9.84 electrons, and dxy + dx²−y² − (dxz + dyz)/2 − dz² is 0.00, with z along the axis of Vzz. These counts move charge from anions to cations, so they compare only between sites with like neighbours, and to about 0.03 electron. A positive imbalance makes Vzz more positive, but uneven p orbitals, which aren't counted, often outweigh it."]}, "run_times": {"this_property": ["r²SCAN single point with electric field gradients (8 atoms, 294 k-points): 7 s on 4 vCPUs (AMD EPYC).", "r²SCAN single point (8 atoms, 294 k-points): 10 s on 4 vCPUs (AMD EPYC).", "Together these used 68 vCPU-seconds."]}}